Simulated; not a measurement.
{"step": "SiCl2N(CH3)2* → SiClN(CH3)2* + Cl*", "face": "NiSi₂(111)", "about": "Part of a network of reactions for the thermal atomic layer deposition of NiSi2 on itself. The slab was cut from the crystal at rev-vdW-DF2's lattice (a = 5.437 Å), and is 10.9 Å thick, with its lowest 50% of atoms held and Si outermost. In rev-vdW-DF2 it had the lowest surface energy of 18 endings of 9 low-index faces that aren't polar, each in its smallest cell, at chemical potentials midway between those of the film's equilibria with its two neighbouring solids. In rev-vdW-DF2's tests of this slab with Cl, CO and an adatom, a finer k-mesh than the energies' moved an energy of adsorption by up to 0.02 eV (2.5%), a wider cell (where the site was the same) by 0.009 eV (1.1%), and more held layers by 0.01 eV (1.2%), where the percentages are of those energies' mean size.", "method": "Plane-wave PAW DFT in our DFT code. rev-vdW-DF2 made the structures and vibrations, from starts that learned potentials proposed, and r²SCAN+rVV10, optB88-vdW and RPBE are single points on those structures. optB88-vdW is close kin to rev-vdW-DF2, so their agreement shows little, and RPBE has no dispersion, so it binds large fragments too weakly. A star marks what is adsorbed. Each fragment is alone in its cell on a clean face, where a film that grows is crowded and rough. Energies are electronic, with no zero-point energy unless they say so. The slab is Ni36Si72, with its lowest 54 atoms held, in a cell of 1.15 nm² by 30 Å, with a dipole correction. Its k-mesh is 2×2 shifted for structures and 3×3 shifted for energies, which are extrapolated from a Gaussian smearing of 0.2 eV. Each energy had a search for lower electronic states. rev-vdW-DF2's also tested for a magnet, and the other methods have spin only where it found one. Wavenumbers are with the slab held still, so by the reduced mass the stretch of a bond to one of its atoms is too low, by up to about half where that atom is much the lighter. Reactants and products are each at their lowest found, and apart, from runs that aren't among those timed here. Atoms count as bonded within 1.22 times the sum of their covalent radii plus 0.1 Å, and hollows of different stacking aren't told apart.", "search": "The learned potential PET-MAD began 18 scans and 40 guesses with the bonds half made, and refined the lowest, which it also tried at 24 other places. Another learned potential climbed from 32 copies of the lowest tops. DFT tried 2 of the lowest paths, and a lower one may exist. Moves between sites and conformers are taken to be faster than the step. One calculator jumped between all these structures, which is the likely cause of any warning on its trajectory's energy.", "known_errors": ["Against 15 barriers of small molecules on Ru, Rh, Ir and NiAl, derived from measurements (three are those of functionals that match molecular beams, one of them RPBE), the mean absolute error was 0.41 eV (46% of the mean size) in rev-vdW-DF2, 0.50 (55%) in r²SCAN+rVV10, 0.35 (39%) in optB88-vdW and 0.16 (18%) in RPBE. On average rev-vdW-DF2 put the 7 from the gas 0.56 eV (77%) too low, the 5 splittings on the surface 0.29 eV (31%) too low and the 3 recombinations 0.28 eV (22%) too high. In rev-vdW-DF2, 29 differences between them of over 0.2 eV (0.87 on average) were 58% off, and 86% had the right sign. So rev-vdW-DF2 missed our pass mark (0.2 eV and 25%, with differences under 50% off and 85% right in sign). RPBE met it. Trends between faces are barely tested. No measured case had a halogen, a precursor or a large ligand, or was on Mo or a silicide.", "A random 162 steps were searched again on PET-MAD alone, about three times as hard and from another seed. In rev-vdW-DF2 its top was over 0.1 eV lower (about 14% of a typical barrier) in 24, and that much higher in 11. Only 10 of the lower ones were converged saddles that lead to the products, and those were at most 0.5 eV lower.", "As a test of the program alone, VASP made r²SCAN+rVV10 single points on the same structures for 1099 steps of smaller fragments without spin. Its barriers differed from our DFT code's by a mean 0.004 eV (0.6% of their mean size), and by at most 0.03."], "outcome": "The top is a saddle that was converged on DFT's forces, with a negative curvature along its mode. DFT relaxations from its two sides gave the structures before and after it. Those could stop at 0.05 eV/Å, so either may be a shelf and no true minimum.", "top_above_the_reactants_eV": {"rev-vdW-DF2": 0.54, "r²SCAN+rVV10": 0.56, "optB88-vdW": 0.68, "RPBE": 0.89, "range": "0.35 eV, 52% of their mean size (0.14 eV without RPBE)"}, "reaction_energy_eV": {"rev-vdW-DF2": -0.34, "r²SCAN+rVV10": -0.39, "optB88-vdW": -0.24, "RPBE": -0.12, "range": "0.27 eV, 99% of their mean size (0.15 eV without RPBE)", "signs": "agree"}, "rates": {"about": "By transition-state theory, at kT/h over the highest in free energy of the top and the two sides, with no tunnelling, diffusion or count of equivalent paths. Where two fragments meet, a constant is per site, and is to be multiplied by both coverages. The adsorbate's atoms vibrate harmonically on a rigid slab, with imaginary modes and those under 50 cm⁻¹ raised to that, which understates the entropy of what is loosely bound.", "°C": [200, 300, 400], "forward": {"rev-vdW-DF2_zero_point_change_to_the_top_eV": 0.0, "rev-vdW-DF2_prefactor_over_the_top_at_300_°C_per_s": "1.8e+11", "log10_rate_constant_per_s": {"rev-vdW-DF2": [5.5, 6.5, 7.2], "r²SCAN+rVV10": [5.3, 6.3, 7.1], "optB88-vdW": [4.1, 5.3, 6.2], "RPBE": [1.8, 3.4, 4.6], "range": [3.7, 3.1, 2.6], "range_without_RPBE": [1.4, 1.2, 1.0]}}, "backward": {"rev-vdW-DF2_zero_point_change_to_the_top_eV": -0.01, "rev-vdW-DF2_prefactor_over_the_top_at_300_°C_per_s": "1.6e+12", "log10_rate_constant_per_s": {"rev-vdW-DF2": [2.9, 4.5, 5.7], "r²SCAN+rVV10": [2.2, 3.9, 5.2], "optB88-vdW": [2.5, 4.2, 5.4], "RPBE": [1.5, 3.4, 4.7], "range": [1.4, 1.1, 1.0], "range_without_RPBE": [0.7, 0.6, 0.5]}}}, "in_rev-vdW-DF2": {"apart": {"SiCl2N(CH3)2*": "Si to 1 Si", "SiClN(CH3)2*": "N to 1 Si; Si to 1 Ni and 2 Si", "Cl*": "Cl to 1 Si"}, "along_the_path": {"before": {"eV_against_the_top_on_the_structures_mesh": -0.53, "parting_Si10–Cl11_Å": 2.08, "bonded": "N to 1 Si; Si to 1 Si"}, "top": {"eV_against_the_top_on_the_structures_mesh": 0.0, "parting_Si10–Cl11_Å": 2.49, "bonded": "N to 1 Si; Si to 1 Ni and 2 Si; Cl to 1 Si"}, "after": {"eV_against_the_top_on_the_structures_mesh": -0.37, "parting_Si10–Cl11_Å": 3.53, "bonded": "N to 1 Si; Si to 1 Ni and 2 Si; Cl to 1 Si"}}, "at_the_top": {"bonds_to_the_slab_Å": {"N5–Si(s)": [1.99], "Si10–Ni(s)": [2.38], "Si10–Si(s)": [2.38, 2.89], "Cl11–Si(s)": [2.29]}, "own_bonds_Å": {"C1–N5": 1.49, "N5–C6": 1.49, "N5–Si10": 1.91, "Si10–Cl11": 2.49, "Si10–Cl12": 2.13}, "bader_charge_e": -0.62, "bader_charges_e": {"C1": 0.27, "N5": -1.48, "C6": 0.27, "Si10": 1.5, "Cl11": -0.67, "Cl12": -0.72}, "work_function_eV": {"clean": 4.74, "with_it": 4.27}, "d_band_centre_of_the_bonded_atoms_when_clean_eV": -2.67, "largest_move_of_a_slab_atom_Å": 0.12, "wavenumbers_cm-1": "83i 56 75 97 109 151 165 199 214 221 245 256 305 319 368 440 503 513 854 984 1071 1087 1144 1196 1385 1412 1414 1422 1436 1443 2938 2940 3014 3017 3034 3040", "structure_Å": "C1 0.00 0.00 2.67; H2 0.04 -0.29 3.73; H3 -0.96 -0.31 2.24; H4 0.10 1.09 2.56; N5 1.13 -0.65 1.94; C6 2.39 -0.34 2.67; H7 3.26 -0.74 2.13; H8 2.49 0.75 2.74; H9 2.35 -0.78 3.68; Si10 0.90 -2.52 1.61; Cl11 3.08 -3.55 2.24; Cl12 0.25 -3.08 3.56; Si(s) 1.31 -0.14 0.03; Ni(s) 1.42 -2.36 -0.70; Si(s) -0.66 -3.46 0.09; Si(s) 3.31 -3.50 -0.04"}}, "run_times": ["a search for a fragment's poses with the learned potential PET-MAD (120 atoms): 1,051 s on 16 vCPUs (AMD EPYC).", "a search for a step's saddles with the learned potential PET-MAD (120 atoms): 1,675 s on 16 vCPUs (AMD EPYC).", "rev-vdW-DF2 search for a saddle and its ends in our DFT code, with the learned potential PET-MAD choosing the steps (120 atoms): 675 s on 16 vCPUs (AMD EPYC).", "rev-vdW-DF2 relaxation of a slab in our DFT code (108 atoms): 33 s on 16 vCPUs (AMD EPYC).", "rev-vdW-DF2 single point on a slab in our DFT code, with a search for lower electronic states, 3 runs (108 to 120 atoms): 26 to 335 s each on 16 vCPUs (AMD EPYC).", "r²SCAN+rVV10 single point on a slab in our DFT code, with a search for lower electronic states, 2 runs (108 to 120 atoms): 154 to 319 s each on 16 vCPUs (AMD EPYC).", "optB88-vdW single point on a slab in our DFT code, with a search for lower electronic states, 2 runs (108 to 120 atoms): 47 to 67 s each on 16 vCPUs (AMD EPYC).", "RPBE single point on a slab in our DFT code, with a search for lower electronic states, 2 runs (108 to 120 atoms): 34 to 49 s each on 16 vCPUs (AMD EPYC).", "searches for saddles and their ends with a learned potential, and not DFT (120 atoms): 17 s on one shared H100.", "rev-vdW-DF2 force constants of an adsorbate by finite differences in our DFT code, 2 runs (120 atoms): 825 to 1,020 s each on 16 vCPUs (AMD EPYC)."]}